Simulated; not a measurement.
{"formula": "C2H6N8O4", "space_group": "P-1", "property": "effective masses", "method": {"name": "r²SCAN+rVV10 without spin–orbit coupling or phonons, as the bare bands' conductivity masses, averaged over each edge's carriers at 300 K", "program": "The DFT code and BoltzTraP2 26.3.1"}, "notes": ["A carrier's mass is the harmonic mean over directions.", "The distance to the next band is the least at one k-point, among the states within 0.1 eV of the edge.", "A density-of-states mass gives the effective density of states at 300 K, and can lie under the conductivity mass where a band isn't parabolic.", "Values are capped at 50 mₑ. A heavier mass is only rough, and the interpolation's noise can make it far too light.", "Coordinates of k are in the reciprocal axes of the conventional cell.", "The remaining notes are on the crystal's structure and ground state.", "In a crystal of molecules, the gap in r²SCAN+rVV10 was typically 35 to 45% narrower than by G₀W₀ in our tests."], "structure": {"cell": {"a": 6.451, "b": 7.192, "c": 9.619, "alpha": 110.96, "beta": 95.98, "gamma": 105.98}, "sites": [["C", "2i", 0.067, 0.4278, 0.2891], ["C", "2i", 0.2986, 0.8305, 0.0683], ["H", "2i", 0.0805, 0.1501, 0.3288], ["H", "2i", 0.2004, 0.7397, 0.4169], ["H", "2i", 0.2083, 0.7581, 0.1355], ["H", "2i", 0.2709, 0.5804, 0.5029], ["H", "2i", 0.3561, 1.0019, 0.1239], ["H", "2i", 0.4355, 0.7715, 0.046], ["O", "2i", 0.1706, -0.0004, 0.4152], ["O", "2i", 0.3797, 0.0669, 0.6314], ["O", "2i", 0.4515, 0.6601, 0.713], ["O", "2i", 0.4904, 0.4526, 0.8237], ["N", "2i", 0.0219, 0.2204, 0.2634], ["N", "2i", 0.0434, 0.5637, 0.8332], ["N", "2i", 0.1164, 0.9011, 0.8719], ["N", "2i", 0.1491, 0.7664, 0.9232], ["N", "2i", 0.1957, 0.5945, 0.411], ["N", "2i", 0.2873, 0.1265, 0.5469], ["N", "2i", 0.2968, 0.3263, 0.574], ["N", "2i", 0.4223, 0.4814, 0.7135]], "relaxed_in": "r²SCAN+rVV10", "starting_structure": "a measured one from the Crystallography Open Database"}, "values": {"electron_mass_mₑ": 7.7, "electron_masses_by_direction_mₑ": {"at 3° from a": 5.3, "at 14° from b": 5.7, "at 6° from the normal to the ab plane": 44}, "electron_density_of_states_mass_mₑ": 6.2, "effective_density_of_conduction_states_at_300_K_per_cm3": 3.9e+20, "conduction_bottom_at": "zone-boundary point k = (0.5, −0.5, 0.5)", "distance_to_the_next_conduction_band_eV": 0.11, "hole_mass_mₑ": 17, "hole_masses_by_direction_mₑ": {"at 20° from the normal to the ac plane": 7.0, "at 15° from a": 40, "at 14° from c": "over 50"}, "hole_density_of_states_mass_mₑ": 14, "effective_density_of_valence_states_at_300_K_per_cm3": 1.3e+21, "valence_top_at": "zone-boundary point k = (0.5, 0, −0.5)", "distance_to_the_next_valence_band_eV": 0.0}, "ground_state": {"method": "r²SCAN+rVV10", "program": "dft", "energy_above_hull_meV_per_atom": 570, "magnetic_order": "none"}, "notes_on_the_results": {"notes": ["Holes, whose edge lies at the zone-boundary point k = (0.5, 0, −0.5): 6.98 mₑ at 20° from the normal to the ac plane, 39.6 at 15° from a and 93 at 14° from c, with a harmonic mean of 16.7. Their density-of-states mass, with all bands and valleys, is 13.7 mₑ. At the edge's own wavevector, the next band lies 0.17 eV lower. Among the states within 0.1 eV of the edge, that vertical distance falls to zero.", "The remaining notes are on the crystal's structure and ground state.", "Its volume ends 5% smaller than in the measured structure from which it began. The calculation leaves out thermal and zero-point expansion.", "Another structure of this formula, in space group C2/m, made of separate C₂O₂N₈ and H₃O groups, lies 130 meV per atom below the crystal."], "on_the_method": {"known_error": "We have no test on crystals of molecules or on bands as narrow as its electrons' and holes', whose masses depend strongly on the functional, and whose real carriers often hop as small polarons."}}, "run_times": {"this_property": ["r²SCAN+rVV10 single point with band energies, 4 runs (40 atoms, 24 k-points): from 14 s (bands at 82 k-points) to 16 s (bands at 320 k-points) on 16 vCPUs (AMD EPYC), summing to 59 s.", "BoltzTraP2, band interpolation and Boltzmann transport (40 atoms, 4 bands, 349 irreducible k-points): 3 s on 4 vCPUs (AMD EPYC).", "Together these used 16 vCPU-minutes."]}}